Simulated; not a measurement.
{"material": "amorphous SiO₂/largely crystalline HfO₂ with an oxide layer of 75% Rb and 25% Mg", "family": "dipole layers between amorphous silica and largely crystalline hafnia", "design": {"dopant": "Rb", "codopant": "Mg", "share": 25}, "added_cations_1e14_per_cm2": {"Mg": 1.81, "Rb": 5.44}, "method": "Learned potentials made this structure. NEP89 quenched the two films, and PET-MAD relaxed them, and then, with every mass set to 25 u, melted the middle of the stack at 5000 K, held it at 3200 K for 4.5 ps, cooled it to 1400 K in 9 ps and then to 100 K, and relaxed it. r²SCAN at 500 eV (PAW, Γ point, dipole correction) then relaxed it for up to 12 steps, towards 0.12 eV/Å. Atoms tagged 0 stayed where the potentials put them, and those tagged 2 moved as one body. The undoped stacks' and crystalline oxides' values were calculated beforehand in the DFT code, with the same PAW files. A threshold shift is the vacuum step of a blank, which is the same stack with a layer of HfO₂, less this stack's.", "check_against_measurements": "This method missed its check: for six elements, differences between mean shifts were 0.32 V off, where 0.25 was allowed and predicting no change gives 0.44. That supports a large change's direction, and not its size. The other quantities are unchecked. No measured shift was compared for Rb.", "limits": "There is no silicon channel, gate metal or fixed charge, and the layer was put at the interface by hand. The potentials have no explicit long-range electrostatics. PET-MAD's energies favour large dipoles more than r²SCAN's do, so it probably exaggerates differences between layers. The slab's free faces can set its gap. The melt's height is fixed by an assumed volume for each oxide, which the added thickness mostly repeats.", "note": "This is one small glass. Its step scatters from glass to glass by 0.6 to 1.2 V, depending on the layer, so only the mean of many is a prediction. A state's shares are as the DFT code divides it among the atoms, and another division would give other shares.", "zero_of_the_shifts": "The blank only adds HfO₂ to HfO₂, which should shift nothing, yet its vacuum step lies 0.26 ± 0.05 V from that of the stack with no layer, for an unknown cause. So the zero of these shifts is unsure by about that much, and those from the blank were mostly more negative than the measured ones.", "threshold_shift_of_all_cells_V": {"mean": -1.719, "standard_error": 0.12, "cells": 122, "mean_from_the_stack_with_no_layer": -1.463}, "r2SCAN": {"vacuum_step_hafnia_less_silica_eV": 2.303, "slab_gap_eV": 1.975, "highest_filled_state_shares": {"Si": 0.0, "O": 0.95, "Hf": 0.05, "Rb": 0.0, "Mg": 0.0}, "lowest_empty_state_shares": {"Si": 0.33, "O": 0.65, "Hf": 0.0, "Rb": 0.01, "Mg": 0.0}, "threshold_shift_V": -3.551, "largest_force_left_eV_per_angstrom": 0.133, "dopants": {"Mg": {"effective_coordination_number": 4.09, "oxygen_bond_angstrom": 2.013, "share_of_its_oxygens_on_Si": 0.22, "share_of_its_oxygens_on_Hf": 0.78}, "Rb": {"effective_coordination_number": 4.6, "oxygen_bond_angstrom": 2.839, "share_of_its_oxygens_on_Si": 0.52, "share_of_its_oxygens_on_Hf": 0.52}}, "Si_O_Si_bridges": 47, "oxygens_on_one_Si": 3, "O_O_bonds": 0}, "structure_from_the_learned_potentials": {"cell_angstrom": [10.5, 10.5, 29.0], "elements": "Si O O O O O O Si O Si O O Si O Si Si O O O O O O O Si O Si Si Si O Si O O Si O Si O O O Si Si O O O O O O Si Si O O O O O O Si Si O O O O O Si Si O O O O Si O Si O Si Hf O O Hf O O Hf Hf Hf O O Hf O O Hf O O O O O O Hf Hf O O Hf O O O O O O O O Hf O O Hf O O Hf Hf O O Hf O O O O O O Hf O Hf O O O Hf O O O Hf Hf Hf Hf O O O O O Hf Hf Rb Rb Mg Rb O O Mg O Rb Rb O O Rb", "tags": "1110101010101110100110010101011000111110100101100001110011010011010000012111122211122211212122121112111211122212212212112221211112122121212122221111111111111", "positions_angstrom": [[8.279, 3.492, 11.607], [3.004, 10.115, 11.08], [1.362, 5.67, 14.207], [4.388, 4.452, 6.106], [2.524, 7.679, 11.75], [7.135, 4.186, 6.039], [1.842, 1.754, 11.741], [8.097, 5.47, 6.415], [7.231, 2.324, 12.115], [2.338, 1.19, 5.85], [6.362, 1.212, 9.881], [5.652, 2.505, 7.484], [5.758, 7.352, 9.661], [7.1, 6.446, 9.906], [8.508, 6.37, 13.029], [0.326, 8.301, 8.476], [8.276, 9.222, 11.641], [5.387, 7.601, 8.084], [7.51, 8.94, 7.017], [6.29, 10.35, 12.42], [3.659, 5.636, 12.831], [2.685, 3.723, 7.818], [7.8, 0.941, 7.608], [0.889, 2.982, 11.226], [9.202, 10.196, 5.462], [6.181, 1.207, 11.509], [0.176, 9.542, 5.793], [2.305, 4.732, 13.334], [9.549, 5.746, 5.714], [3.22, 1.221, 11.063], [9.611, 6.962, 11.945], [5.148, 8.707, 5.822], [6.307, 1.23, 8.255], [0.181, 9.492, 7.407], [1.913, 8.927, 10.934], [4.977, 8.119, 12.683], [9.636, 8.181, 9.553], [4.541, 6.632, 10.494], [7.377, 5.074, 9.128], [5.132, 10.328, 6.078], [8.159, 4.804, 12.544], [1.743, 5.409, 5.878], [5.978, 4.854, 8.32], [1.527, 4.333, 11.848], [0.517, 6.892, 7.685], [3.408, 1.785, 9.554], [4.006, 7.012, 12.025], [0.481, 6.482, 6.111], [0.49, 7.967, 5.326], [2.345, 2.781, 5.393], [3.814, 0.568, 5.533], [6.111, 8.694, 10.448], [1.699, 8.534, 9.358], [9.803, 2.88, 11.588], [2.765, 4.144, 6.248], [6.256, 7.944, 6.753], [7.83, 3.874, 10.092], [7.217, 7.384, 12.899], [8.501, 5.274, 7.99], [4.601, 1.622, 11.815], [6.557, 0.323, 5.415], [7.849, 10.387, 6.346], [6.649, 8.732, 12.018], [8.969, 6.277, 14.551], [1.267, 0.123, 5.221], [1.061, 2.864, 9.574], [5.297, 0.058, 7.704], [2.272, 2.344, 8.564], [1.971, 1.234, 7.434], [5.749, 4.013, 6.93], [7.004, 6.656, 6.135], [9.559, 8.406, 11.187], [10.007, 2.24, 23.344], [7.1, 0.524, 20.046], [7.203, 4.029, 20.118], [0.506, 5.697, 19.636], [1.598, 2.46, 18.007], [3.609, 3.989, 23.77], [2.166, 7.488, 22.249], [4.757, 5.737, 23.337], [3.145, 4.093, 18.458], [4.162, 2.262, 18.135], [4.694, 4.039, 19.848], [10.005, 5.739, 23.352], [6.007, 5.738, 21.752], [6.049, 0.487, 23.718], [0.38, 2.165, 19.608], [1.896, 4.033, 20.107], [8.857, 7.491, 23.779], [4.69, 7.544, 19.962], [8.86, 0.496, 23.779], [1.87, 5.903, 18.188], [8.858, 3.988, 23.774], [4.756, 9.235, 23.342], [0.524, 9.217, 19.613], [0.756, 9.233, 21.767], [9.309, 2.119, 18.211], [8.375, 3.957, 18.494], [7.126, 5.796, 18.066], [0.8, 3.991, 23.717], [7.214, 7.46, 20.127], [9.616, 5.705, 17.944], [9.879, 3.981, 19.884], [3.284, 9.236, 21.955], [9.908, 7.429, 19.947], [1.949, 0.512, 19.93], [3.197, 7.507, 18.606], [8.536, 2.241, 21.955], [0.8, 0.49, 23.717], [7.422, 7.49, 22.245], [9.964, 0.382, 19.982], [3.608, 7.488, 23.769], [10.007, 9.239, 23.354], [5.788, 5.767, 19.619], [8.535, 9.242, 21.968], [3.281, 5.738, 21.953], [1.886, 2.666, 15.883], [0.763, 2.238, 21.761], [6.825, 2.717, 17.886], [2.695, 3.311, 13.993], [0.755, 5.742, 21.765], [3.287, 2.237, 21.96], [6.05, 3.994, 23.717], [5.727, 2.239, 19.529], [3.609, 0.486, 23.773], [5.812, 9.289, 19.566], [0.025, 3.203, 15.507], [4.642, 0.44, 19.683], [4.392, 5.871, 18.065], [7.423, 0.491, 22.251], [1.932, 7.52, 20.174], [8.534, 5.741, 21.964], [6.048, 7.484, 23.713], [8.471, 7.459, 18.539], [7.42, 3.991, 22.245], [3.134, 0.426, 18.216], [4.755, 2.238, 23.349], [9.662, 9.086, 18.013], [6.009, 2.244, 21.767], [4.361, 9.15, 17.915], [0.799, 7.49, 23.727], [6.01, 9.234, 21.76], [2.171, 3.987, 22.244], [2.172, 0.487, 22.246], [8.592, 1.396, 15.528], [2.122, 5.706, 9.584], [10.337, 5.072, 15.219], [5.969, 7.431, 15.953], [1.882, 9.101, 18.087], [0.445, 9.241, 11.548], [8.51, 0.242, 18.7], [3.003, 4.123, 16.463], [5.449, 3.773, 15.662], [0.706, 8.224, 15.754], [7.145, 9.062, 18.055], [2.63, 0.799, 16.179], [3.854, 10.315, 14.052]]}, "structure_after_r2SCAN": {"cell_angstrom": [10.5, 10.5, 29.0], "elements": "Si O O O O O O Si O Si O O Si O Si Si O O O O O O O Si O Si Si Si O Si O O Si O Si O O O Si Si O O O O O O Si Si O O O O O O Si Si O O O O O Si Si O O O O Si O Si O Si Hf O O Hf O O Hf Hf Hf O O Hf O O Hf O O O O O O Hf Hf O O Hf O O O O O O O O Hf O O Hf O O Hf Hf O O Hf O O O O O O Hf O Hf O O O Hf O O O Hf Hf Hf Hf O O O O O Hf Hf Rb Rb Mg Rb O O Mg O Rb Rb O O Rb", "tags": "1110101010101110100110010101011000111110100101100001110011010011010000012111122211122211212122121112111211122212212212112221211112122121212122221111111111111", "positions_angstrom": [[8.284, 3.537, 11.582], [3.011, 10.183, 10.981], [1.411, 5.797, 13.97], [4.388, 4.452, 6.106], [2.566, 7.759, 11.701], [7.135, 4.186, 6.039], [1.778, 1.791, 11.658], [8.097, 5.47, 6.415], [7.218, 2.389, 12.099], [2.338, 1.19, 5.85], [6.373, 1.25, 9.865], [5.652, 2.505, 7.484], [5.824, 7.428, 9.65], [7.136, 6.482, 9.866], [8.566, 6.412, 12.953], [0.326, 8.301, 8.476], [8.337, 9.281, 11.632], [5.387, 7.601, 8.084], [7.51, 8.94, 7.017], [6.379, 10.412, 12.372], [3.737, 5.726, 12.695], [2.685, 3.723, 7.818], [7.8, 0.941, 7.608], [0.872, 3.046, 11.133], [9.202, 10.196, 5.462], [6.179, 1.26, 11.494], [0.176, 9.542, 5.793], [2.321, 4.85, 13.098], [9.549, 5.746, 5.714], [3.208, 1.282, 11.094], [9.642, 6.974, 11.829], [5.148, 8.707, 5.822], [6.307, 1.23, 8.255], [0.181, 9.492, 7.407], [1.938, 8.992, 10.899], [5.041, 8.258, 12.61], [9.613, 8.237, 9.511], [4.602, 6.755, 10.465], [7.374, 5.09, 9.127], [5.132, 10.328, 6.078], [8.15, 4.859, 12.48], [1.743, 5.409, 5.878], [5.978, 4.854, 8.32], [1.501, 4.461, 11.598], [0.517, 6.892, 7.685], [3.419, 1.865, 9.572], [4.056, 7.144, 11.984], [0.481, 6.482, 6.111], [0.49, 7.967, 5.326], [2.345, 2.781, 5.393], [3.814, 0.568, 5.533], [6.219, 8.79, 10.366], [1.7, 8.546, 9.329], [9.794, 2.924, 11.532], [2.765, 4.144, 6.248], [6.256, 7.944, 6.753], [7.814, 3.88, 10.063], [7.246, 7.395, 12.756], [8.501, 5.274, 7.99], [4.614, 1.655, 11.813], [6.557, 0.323, 5.415], [7.849, 10.387, 6.346], [6.7, 8.794, 11.966], [9.036, 6.387, 14.452], [1.267, 0.123, 5.221], [1.002, 2.842, 9.48], [5.297, 0.058, 7.704], [2.272, 2.344, 8.564], [1.971, 1.234, 7.434], [5.749, 4.013, 6.93], [7.004, 6.656, 6.135], [9.59, 8.443, 11.149], [10.115, 2.278, 22.655], [7.187, 0.548, 19.312], [7.31, 4.029, 19.413], [0.631, 5.73, 18.959], [1.776, 2.36, 17.416], [3.717, 4.027, 23.081], [2.274, 7.525, 21.56], [4.865, 5.775, 22.648], [3.288, 4.125, 17.82], [4.333, 2.274, 17.397], [4.824, 4.049, 19.169], [10.113, 5.777, 22.663], [6.115, 5.776, 21.063], [6.157, 0.525, 23.029], [0.462, 2.18, 18.981], [2.001, 4.082, 19.412], [8.965, 7.528, 23.09], [4.78, 7.58, 19.275], [8.968, 0.534, 23.089], [1.976, 5.938, 17.482], [8.966, 4.026, 23.085], [4.864, 9.273, 22.653], [0.59, 9.241, 18.961], [0.864, 9.27, 21.078], [9.44, 2.135, 17.547], [8.49, 3.976, 17.81], [7.264, 5.797, 17.403], [0.908, 4.029, 23.028], [7.317, 7.514, 19.399], [9.78, 5.693, 17.181], [9.985, 4.026, 19.185], [3.392, 9.274, 21.266], [9.989, 7.441, 19.202], [2.021, 0.548, 19.324], [3.286, 7.55, 17.937], [8.644, 2.278, 21.266], [0.908, 0.527, 23.028], [7.53, 7.527, 21.556], [10.041, 0.407, 19.34], [3.716, 7.525, 23.08], [10.115, 9.277, 22.665], [5.906, 5.798, 18.957], [8.643, 9.279, 21.279], [3.389, 5.776, 21.264], [1.96, 2.641, 15.312], [0.871, 2.276, 21.072], [6.964, 2.727, 17.155], [2.781, 3.366, 13.496], [0.863, 5.78, 21.076], [3.395, 2.274, 21.271], [6.158, 4.032, 23.028], [5.863, 2.253, 18.832], [3.717, 0.523, 23.084], [5.902, 9.314, 18.87], [0.148, 3.33, 15.022], [4.713, 0.471, 19.012], [4.504, 5.891, 17.413], [7.531, 0.528, 21.561], [2.013, 7.536, 19.478], [8.642, 5.778, 21.275], [6.156, 7.522, 23.024], [8.561, 7.499, 17.795], [7.528, 4.029, 21.556], [3.162, 0.513, 17.638], [4.863, 2.276, 22.66], [9.738, 9.16, 17.327], [6.117, 2.282, 21.078], [4.445, 9.185, 17.22], [0.907, 7.528, 23.038], [6.118, 9.272, 21.071], [2.279, 4.025, 21.555], [2.28, 0.524, 21.557], [8.776, 1.539, 14.934], [2.344, 5.78, 9.476], [10.53, 5.293, 15.287], [5.975, 7.158, 15.382], [1.972, 9.174, 17.466], [0.464, 9.286, 11.501], [8.631, 0.288, 18.022], [3.083, 4.119, 15.854], [5.5, 3.738, 14.983], [0.933, 8.756, 15.01], [7.19, 9.042, 17.301], [2.671, 0.749, 15.504], [5.099, 10.44, 14.88]]}, "run_times": ["melt and quench of 2 cells with the learned potential PET-MAD, 64 runs (157 atoms): 2,213 to 6,063 s each on 4 vCPUs (AMD EPYC, Intel Xeon).", "r²SCAN relaxation, 122 runs (157 atoms): 121 to 1,077 s each on 16 vCPUs (AMD EPYC, Intel Xeon).", "HSE06 single point, 4 runs (157 atoms): 434 to 821 s each on 16 vCPUs (AMD EPYC, Intel Xeon)."]}